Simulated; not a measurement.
{"formula": "SrPbO3", "space_group": "Pnma", "property": "relaxed structure and ground state", "method": {"name": "LDA", "program": "dft", "in_general": "The crystal is relaxed with density functional theory in a plane-wave PAW code, using LDA, the local density approximation, with spin. DFT starts from a learned potential's guess (PET-MAD or PET-OMat) where that lies near the starting structure, and from the starting structure too where the guess goes far. A few collinear magnetic orders are tried wherever a moment survives, and the relaxation keeps the starting symmetry unless such an order lowers it. All this is at 0 K, for perfectly ordered crystals, without zero-point energy, spin–orbit coupling, a Hubbard U or long-range dispersion forces.", "caveats": ["Its PAW files were made for PBE, and in tests two programs' LDA formation energies typically differed by 0.01 eV per atom, and by 0.02 in oxides."]}, "structure": {"cell": {"a": 5.959, "b": 8.24, "c": 5.791}, "sites": [["Sr", "4c", 0.053, 0.25, 0.4853], ["Pb", "4a", 0, 0, 0], ["O", "4c", 0.4593, 0.25, 0.6036], ["O", "8d", 0.2032, 0.5546, 0.6996]], "relaxed_in": "LDA", "starting_structure": "a measured one from the Crystallography Open Database", "before_relaxation": {"space_group": "Pnma", "cell": {"a": 5.964, "b": 8.32, "c": 5.86}, "sites": [["Sr", "4c", 0.0453, 0.25, 0.4879], ["Pb", "4a", 0, 0, 0], ["O", "4c", 0.4654, 0.25, 0.6129], ["O", "8d", 0.204, 0.553, 0.7046]]}}, "values": {"volume_Å3_per_atom": 14.22, "density_g_per_cm3": 8.01, "formation_energy_eV_per_atom": -2.05, "band_gap_eV": 0.96, "least_direct_gap_eV": 0.96, "magnetic_order": "none"}, "measured": ["Measured at an unlisted temperature: a = 5.964 Å, b = 8.320 Å and c = 5.860 Å (Zeitschrift für Naturforschung B 30, 277, 1975; COD 2002889). The relaxed volume is 2.2% smaller. In the measured cell, the relaxed fractional coordinates put every atom within 0.07 Å of its measured place."], "notes_on_the_results": {"notes": ["Relaxed SrPbO₃: space group Pnma, 20 atoms in the primitive cell, 14.22 Å³ per atom, 8.01 g/cm³", "Neighbours: Sr has 8 O at 2.45 to 2.94 Å [1 more O at 3.46 Å]. Pb has 6 O (4 at 2.16 and 2 at 2.17 Å) [PbO₆ octahedron]. O1 has 2 Pb at 2.16 Å (145° apart) and 2 Sr at 2.45 and 2.52 Å. O2 has 2 Pb at 2.16 and 2.17 Å (148° apart) and 3 Sr (1 at 2.46, 1 at 2.73 and 1 at 2.94 Å). The shortest Sr–Pb distance is 3.37 Å.", "Formation energy: −2.050 eV per atom, from fcc Sr (space group Fm-3m), fcc Pb (space group Fm-3m) and O₂ molecules.", "Magnetism: no moments survive from a start with parallel spins.", "Band gap (LDA): 0.96 eV, direct, at Γ."]}, "run_times": {"this_calculation": ["LDA single point, 2 runs (20 atoms): 14 s (36 k-points, spin-polarised) and 15 s (150 k-points) on 4 vCPUs (Intel Xeon).", "LDA relaxation (20 atoms, 72 k-points, 5 steps): 14 s on 16 vCPUs (AMD EPYC).", "LDA single point with band energies (20 atoms, 90 k-points, bands at 107 k-points): 14 s on 16 vCPUs (AMD EPYC).", "LDA single point with band energies (20 atoms, 90 k-points, bands at 4 k-points): 13 s on 4 vCPUs (Intel Xeon).", "Together these used 10 vCPU-minutes."]}}